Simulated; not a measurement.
{"formula": "YCo3ZnB", "space_group": "P6/mmm", "property": "electric field gradients and quadrupole couplings", "method": {"name": "r²SCAN", "program": "dft", "known_error": "In our tests on 74 crystals, none a known magnet or with a U, 83 quadrupole couplings lay typically 10% from the measured ones, but small ones can be far off, and in four salts with nearly degenerate d orbitals Fe's Mössbauer splittings were mostly 1.6 to 3 times too large."}, "notes": ["The gradients are for atoms at rest. Vzz is the tensor's principal value of largest size. A coupling is the size of eQVzz/h, for the isotope's tabulated quadrupole moment Q (Stone, IAEA, INDC(NDS)-0833, 2021). A site's number counts its element's sites in the structure's order.", "The gradients are those of the magnetic state, whose order, uneven filling of the orbitals or slight distortion can give a site a gradient or an asymmetry that the structure's symmetry forbids. Where it makes a site's atoms differ, the largest is given. An NQR line leaves out the hyperfine field of that order, which would split it.", "The remaining notes are on the crystal's structure and ground state.", "r²SCAN puts the magnetic metals Cr, Fe and Co too low in energy beside many of their compounds, so one that has been made can seem unstable, most of all where that element is among its competing phases.", "r²SCAN can give a metal moments that are too large, or that the real one lacks, and can choose the wrong order."], "caution": "Some of these results are doubtful; see the notes after them.", "structure": {"cell": {"a": 5.078, "c": 6.832}, "sites": [["Y", "1a", 0, 0, 0], ["Y", "1b", 0, 0, 0.5], ["Co", "6i", 0.5, 0, 0.2952], ["Zn", "2c", "1/3", "2/3", 0], ["B", "2d", "1/3", "2/3", 0.5]], "relaxed_in": "r²SCAN", "starting_structure": "a calculated one, made by putting other elements into a structure from the Materials Project or the Crystallography Open Database and relaxing it with the learned potential PET-OMat"}, "values": {"sites": {"Y1": {"Vzz_1e21_V_per_m2": 2.54, "asymmetry": 0.0}, "Y2": {"Vzz_1e21_V_per_m2": 4.86, "asymmetry": 0.0}, "Co": {"Vzz_1e21_V_per_m2": 2.9, "asymmetry": 0.67, "isotope": "59Co", "quadrupole_coupling_size_MHz": 29.5, "highest_NQR_line_MHz": 6.02}, "Zn": {"Vzz_1e21_V_per_m2": -4.96, "asymmetry": 0.0, "isotope": "67Zn", "quadrupole_coupling_size_MHz": 14.6, "highest_NQR_line_MHz": 4.39}, "B": {"Vzz_1e21_V_per_m2": -0.41, "asymmetry": 0.0, "Vzz_axis": "along c", "isotope": "11B", "quadrupole_coupling_size_MHz": 0.4, "highest_NQR_line_MHz": 0.2}}}, "ground_state": {"method": "r²SCAN", "program": "dft", "energy_above_hull_meV_per_atom": 48, "magnetic_order": "ferromagnetic", "kind_of_order_is_decided_in_this_method": false}, "notes_on_the_results": {"notes": ["By Löwdin's projections, B's p orbital along the axis of Vzz holds 1.01 electrons, and the two across it 0.93 each on average. These counts move charge from anions to cations, so they compare only between sites with like neighbours, and to about 0.03 electron. In our tests an imbalance of under 0.2 electron followed the gradient poorly.", "At Y1, Y2, Co and Zn, a coarser mesh of k-points may change the gradient by up to a quarter, or by 0.04 × 10²¹ V/m² where it is small.", "The remaining notes are on the crystal's structure and ground state.", "The magnetic order is undecided, since the lowest states are too close to rank with confidence."]}, "run_times": {"this_property": ["r²SCAN single point with electric field gradients, 2 runs (12 atoms, spin-polarised): 34 s (800 k-points) and 72 s (1,690 k-points) on 16 vCPUs (AMD EPYC).", "r²SCAN single point (12 atoms, 800 k-points, spin-polarised): 41 s on 16 vCPUs (AMD EPYC).", "Together these used 39 vCPU-minutes."]}}